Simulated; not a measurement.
{"title": "Pt dissolved in Pd₂Si", "series": ["Guests in Pd₂Si, between the sites", "Guests in Pd₂Si, on the Pd site", "Guests in Pd₂Si, on the Si site", "Pt in silicides, between the sites", "Pt in silicides, on a metal's site", "Pt in silicides, on a non-metal's site"], "method": "Plane-wave PAW DFT in our DFT code, in a neutral periodic cell of the ideal crystal, of fixed size, at 0 K, with no zero-point energy or spin–orbit coupling. The learned potential PET-OMat-S 1.0 proposed starting structures, and gives none of the values. r²SCAN relaxed them with quicker settings: a 2×2×2 k-mesh, a smearing of 0.2 eV, coarser grids, larger cores for a host's late metals, and plane waves that fade out around 390 eV. r²SCAN's energies are single points at those structures, on a 6×6×5 mesh (interpolated from a coarser one) with that cutoff at 570 eV and a search for lower electronic and magnetic states, and are extrapolated from a smearing of 0.1 eV to none. PBEsol, RPBE and optB86b-vdW gave single points on the coarse mesh, with spin only where r²SCAN has moments and with those structures stretched to each one's own lattice, and take r²SCAN's correction for the mesh.", "definitions": "A solution energy is that of putting one guest atom in the crystal, and is positive where that costs energy. The guest comes from face-centred cubic Pt. A removed host atom goes to a reservoir at either of two limits. Each is where the host meets that pure element (face-centred cubic Pd; diamond-cubic Si) or, if that comes first, where the other element's vacancies cost nothing. Each method has its own limits, which are named as in r²SCAN. These are outer bounds, which ignore antisites, the host's other compounds and any that the guest would form. A relaxation volume is by how much the defect would swell the crystal at a fixed shape (which the bulk modulus also assumes), from the cell's pressure. The strain energy is roughly what that swelling would take off the solution energy, and hasn't been taken off. A route's highest saddle includes the making of any vacancy, and so is its activation energy in equilibrium, along its easiest direction. Routes and sites that aren't listed aren't compared, and may be lower.", "known_errors": "These solution energies haven't been checked against measurements. Interstitials' barriers in compounds haven't been checked against measurements. In compounds, activation energies were on average 51% off the measured ones, and 9 of 10 were too high. That misses our mark for the values. In tests, a final mesh 1.6 times as dense moved 9 solution energies by 0.03 eV on average (0.9% of their size, and 0.06 eV at most). Cells of twice the size moved 15 solution energies by 0.05 eV on average (1.4% of their size, and 0.19 eV at most). VASP in our DFT code's place moved 9 solution energies by 0.01 eV on average (0.3% of their size, and 0.03 eV at most).", "doubts": ["Some of these results are doubtful; see the notes after them."], "host": {"name": "Pd₂Si", "structure": "Fe₂P type", "space_group": "P-62m (189)", "r²SCAN lattice constants, Å": [6.468, 6.468, 3.505], "r²SCAN bulk modulus, GPa": 194, "supercell": "108 sites, at least 11.2 Å from their images", "formation energy, eV per atom": {"r²SCAN": -0.69, "PBEsol": -0.76, "RPBE": -0.66, "optB86b-vdW": -0.67}, "r²SCAN mean Bader charges, e": {"Pd": -0.38, "Si": 0.77}, "r²SCAN chemical potentials, in eV from the pure elements'": {"Pd-rich": {"Pd": 0.0, "Si": -2.08}, "Si-rich": {"Pd": -1.04, "Si": 0.0}}}, "sites": {"on the Pd site": {"solution energy, eV": {"against pure Pd": {"r²SCAN": -0.17, "PBEsol": -0.04, "RPBE": -0.12, "optB86b-vdW": -0.08}, "Pd-rich": {"r²SCAN": -0.17, "PBEsol": -0.04, "RPBE": -0.12, "optB86b-vdW": -0.08}, "Si-rich": {"r²SCAN": -1.21, "PBEsol": -1.19, "RPBE": -1.12, "optB86b-vdW": -1.09}}, "agreement": "r²SCAN, PBEsol, RPBE and optB86b-vdW put its value against pure Pd from -0.17 to -0.04 eV, a spread of 76% of r²SCAN's value.", "in r²SCAN": {"guest's nearest atoms' distances, Å": {"Si": [2.39, 2.39, 2.45, 2.45], "Pd": [2.84, 2.84, 2.88, 2.88, 2.88, 2.89, 3.0, 3.0]}, "guest's Bader charge, e": -1.2, "guest's Bader volume, Å³": 18.9, "guest's moment, μB": 0.0, "relaxation volume, Å³": 0.8, "those distances in the perfect crystal, Å": {"Si": [2.41, 2.41, 2.45, 2.45], "Pd": [2.82, 2.82, 2.85, 2.85, 2.85, 2.85, 2.96, 2.96]}, "guest's distance from the site, Å": 0.02, "largest move of a host atom, Å": 0.05, "strain energy of the fixed cell, eV": 0.0, "atoms around the guest (x y z from it, Å)": "Si -1.50 -1.86 0.00; Si -1.50 1.86 0.00; Si 1.72 0.00 1.74; Si 1.72 0.00 -1.75; Pd -2.20 0.01 1.79; Pd -2.20 0.01 -1.79; Pd 0.48 -2.22 1.77; Pd 0.48 -2.22 -1.77; Pd 0.49 2.22 -1.77; Pd 0.50 2.23 1.77; Pd 2.60 -1.49 0.00; Pd 2.60 1.49 0.00", "each Wyckoff site's energy over the lowest, with the quicker settings, eV": [["3f", 0.0], ["3g", 0.21]]}}, "on the Si site": {"solution energy, eV": {"against pure Si": {"r²SCAN": 1.75, "PBEsol": 2.53, "RPBE": 1.67, "optB86b-vdW": 2.09}, "Pd-rich": {"r²SCAN": -0.32, "PBEsol": 0.24, "RPBE": -0.31, "optB86b-vdW": 0.07}, "Si-rich": {"r²SCAN": 1.75, "PBEsol": 2.53, "RPBE": 1.67, "optB86b-vdW": 2.09}}, "agreement": "r²SCAN, PBEsol, RPBE and optB86b-vdW put its value against pure Si from 1.67 to 2.53 eV, a spread of 49% of r²SCAN's value.", "in r²SCAN": {"guest's nearest atoms' distances, Å": {"Si": [2.5, 2.5], "Pd": [2.6, 2.6, 2.6, 2.9, 2.9, 2.9, 2.91, 2.91, 2.91]}, "guest's Bader charge, e": -0.65, "guest's Bader volume, Å³": 18.2, "guest's moment, μB": 0.0, "relaxation volume, Å³": 12.2, "those distances in the perfect crystal, Å": {"Pd": [2.41, 2.41, 2.41, 2.65, 2.65, 2.65, 2.65, 2.65, 2.65]}, "guest's distance from the site, Å": 0.0, "largest move of a host atom, Å": 1.0, "strain energy of the fixed cell, eV": 0.06, "atoms around the guest (x y z from it, Å)": "Si 0.00 -0.01 -2.50; Si 0.00 0.00 2.50; Pd 1.65 -2.01 0.00; Pd -2.57 -0.42 0.00; Pd 0.92 2.43 0.00; Pd -1.53 1.72 -1.77; Pd -1.53 1.72 1.77; Pd -0.72 -2.20 1.76; Pd -0.72 -2.19 -1.76; Pd 2.26 0.47 -1.76; Pd 2.26 0.47 1.77", "each Wyckoff site's energy over the lowest, with the quicker settings, eV": [["2c", 0.0], ["1b", 2.05]]}}, "added, as an interstitial": {"solution energy, eV": {"r²SCAN": 0.1, "PBEsol": 0.46, "RPBE": 0.11, "optB86b-vdW": 0.33}, "agreement": "r²SCAN, PBEsol, RPBE and optB86b-vdW put it from 0.10 to 0.46 eV, a spread of 360% of r²SCAN's value.", "in r²SCAN": {"form": "The guest is on a site of Pd, 0.12 Å from its centre. An atom of Pd (4.5 Å from the guest) lies off the sites, 2.39 Å from an atom of Si.", "guest's nearest atoms' distances, Å": {"Si": [2.36, 2.4, 2.45, 2.47], "Pd": [2.73, 2.81, 2.82, 2.84, 2.84, 2.89, 2.94, 2.99]}, "guest's Bader charge, e": -1.18, "guest's Bader volume, Å³": 18.4, "guest's moment, μB": 0.0, "relaxation volume, Å³": 19.0, "atoms around the guest (x y z from it, Å)": "Si -0.80 2.21 -0.02; Si -0.86 -1.52 1.66; Si -0.70 -1.45 -1.85; Si 2.44 0.39 0.04; Pd 1.79 -0.84 -1.88; Pd 1.73 -1.40 1.72; Pd 1.24 1.84 1.73; Pd -1.98 0.79 -1.88; Pd -2.17 0.64 1.72; Pd 1.02 1.94 -1.89; Pd -2.51 -1.52 -0.17; Pd 0.13 -2.99 -0.08; Pd 0.02 -0.02 3.44", "strain energy of the fixed cell, eV": 0.14}}}, "compared": {"Pd-rich": {"lowest of these sites": {"r²SCAN": "Si site", "PBEsol": "Pd site", "RPBE": "Si site", "optB86b-vdW": "Pd site"}, "each route's highest saddle over the guest on its lowest site, eV": {"as an interstitial": {"r²SCAN": 2.08, "PBEsol": 2.27, "RPBE": 1.87, "optB86b-vdW": 2.01}, "by Pd vacancies": {"r²SCAN": 2.7, "PBEsol": 2.92, "RPBE": 2.51, "optB86b-vdW": 2.63}}, "lowest of these routes": {"r²SCAN": "as an interstitial", "PBEsol": "as an interstitial", "RPBE": "as an interstitial", "optB86b-vdW": "as an interstitial"}}, "Si-rich": {"lowest of these sites": {"r²SCAN": "Pd site", "PBEsol": "Pd site", "RPBE": "Pd site", "optB86b-vdW": "Pd site"}, "each route's highest saddle over the guest on its lowest site, eV": {"as an interstitial": {"r²SCAN": 2.97, "PBEsol": 3.42, "RPBE": 2.67, "optB86b-vdW": 3.02}, "by Pd vacancies": {"r²SCAN": 1.51, "PBEsol": 1.77, "RPBE": 1.33, "optB86b-vdW": 1.62}}, "lowest of these routes": {"r²SCAN": "by Pd vacancies", "PBEsol": "by Pd vacancies", "RPBE": "by Pd vacancies", "optB86b-vdW": "by Pd vacancies"}}}, "notes_on_the_results": {"doubts": ["The route as an interstitial has doubts, which its own record lists."]}, "run_times": ["r²SCAN relaxation of the perfect supercell, in our DFT code (108 atoms): 83 s on 16 vCPUs (AMD EPYC).", "r²SCAN single points at the full cutoff, on the fine mesh with a search for lower electronic states, and on the coarse mesh, in our DFT code, 9 runs (108 to 109 atoms): 35 to 44 s each on one H100.", "single points in PBEsol, RPBE, optB86b-vdW, in our DFT code, 4 runs (108 to 109 atoms): 12 to 52 s each on one H100.", "relaxations of a reference crystal or molecule in each functional, in our DFT code, 8 runs (1 to 9 atoms): 6 to 138 s each on 8 vCPUs (AMD EPYC, Intel Xeon 6975P-C).", "a search for single sites' forms with the learned potential PET-OMat-S 1.0, which only proposes structures, 2 runs (108 atoms): 133 to 247 s each on 4 vCPUs (AMD EPYC).", "r²SCAN relaxations of one site, in our DFT code, 2 runs (108 atoms): 200 to 724 s each on 8 vCPUs (Intel Xeon 6975P-C).", "a search for forms and paths with the learned potential PET-OMat-S 1.0, which only proposes structures, 2 runs (109 atoms): 1,061 to 1,707 s each on 8 vCPUs (AMD EPYC).", "a stretch of the search for the lowest path, which is many r²SCAN relaxations and elastic bands, in our DFT code (109 atoms): 453 s on one H100."]}